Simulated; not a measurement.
{"formula": "AgInSbS4", "space_group": "Imma", "property": "band gap", "method": {"name": "HSE06, without phonons or spin–orbit coupling, but for the values that name the coupling", "program": "dft", "known_error": "In our tests HSE06 closed several narrow gaps, of up to 0.3 eV, and an optical one of 0.75 eV. A zero can also be false where the real crystal has a lower symmetry."}, "notes": ["The calculation keeps the crystal's symmetry, so it could miss a gap that needs orbitals or charges to order, or atoms to pair."], "values": {"band_gap_eV": 0.0, "band_gap_with_spin_orbit_eV": 0.0}, "structure": {"cell": {"a": 7.624, "b": 7.689, "c": 11.083}, "sites": [["Ag", "4e", 0, 0.25, 0.6189], ["In", "4a", 0, 0, 0], ["Sb", "4c", 0.25, 0.25, 0.25], ["S", "8h", 0, 0.0078, 0.2414], ["S", "8i", 0.233, 0.25, 0.0117]], "relaxed_in": "r²SCAN", "starting_structure": "a calculated one from the Alexandria database"}, "ground_state": {"method": "r²SCAN", "program": "dft", "energy_above_hull_meV_per_atom": 38, "band_gap_eV": 0.0, "band_gap_with_spin_orbit_eV": 0.0, "magnetic_order": "none"}, "notes_on_the_results": {"notes": ["When HSE06 is made self-consistent with spin–orbit coupling, there is still no gap."]}, "run_times": {"this_property": ["HSE06 single point with band energies (14 atoms, 48 k-points, bands at 6 k-points): 2.7 min on 16 vCPUs (AMD EPYC).", "HSE06 single point (14 atoms, 48 k-points): 68 s on 16 vCPUs (AMD EPYC).", "r²SCAN+SOC single point with band energies (14 atoms, 108 k-points, with a search for the band edges over many further k-points): 38 s on 16 vCPUs (AMD EPYC).", "HSE06+SOC single point with band energies (14 atoms, 48 k-points, bands at 3 k-points): 9.5 min on 32 vCPUs (AMD EPYC).", "Together these used 6.3 vCPU-hours."]}}